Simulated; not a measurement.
{"formula": "Ag2V4O11", "space_group": "C2/m", "property": "dielectric response", "method": {"name": "r²SCAN perturbation theory, at 0 K", "program": "dft", "known_error": "In our tests against measurements, in r²SCAN, electronic permittivities over 5, in transition metals' compounds, were typically 16% too high (12 crystals), and static ones from 20 to 40 were 16% off (20, mostly measured at room temperature)."}, "notes": ["In our tests on crystals that have gaps under 1.5 eV and no Pb or Bi, the electronic permittivity was up to 40% off.", "The indices and the reflectance, at normal incidence, hold well below the gap and above the vibrations, and the polarisability is by Clausius and Mossotti's relation. A single permittivity is a mean over directions, and the single index and the reflectance follow from the mean electronic permittivity. The principal indices are listed lowest first, and the birefringence is their spread.", "Tensors have x along a and y in the plane of a and b, and a Born tensor is that of the atom at its site's listed position, with a row for each direction of the field. An element's sites are numbered in the structure's order.", "The listed frequencies are harmonic, at Γ and transverse, with each degenerate set given once. Stability away from Γ wasn't calculated.", "The remaining notes are on the crystal's structure and ground state.", "r²SCAN puts Cu's and Ag's filled d levels too high, so such a compound's gap is typically 0.8 to 1.5 eV too narrow, and can close."], "caution": "Some of these results are doubtful; see the notes after them.", "values": {"static_permittivity": 33.7, "electronic_permittivity": 6.47, "ionic_permittivity": 27.3, "refractive_index": 2.54, "principal_refractive_indices": [2.437, 2.5, 2.689], "birefringence": 0.252, "reflectance_below_the_gap": 0.19, "electronic_polarisability_Å3_per_formula_unit": 31.4, "static_permittivity_tensor": [[22.8, 0, 19.0], [0, 40.1, 0], [19.0, 0, 38.3]], "electronic_permittivity_tensor": [[6.12, 0, 0.15], [0, 7.23, 0], [0.15, 0, 6.06]], "born_charges_e": [{"site": "Ag", "mean": 1.23, "tensor": [[1.46, 0, -0.08], [0, 1.26, 0], [0.11, 0, 0.95]]}, {"site": "V1", "mean": 6.31, "tensor": [[5.8, 0, 1.26], [0, 7.48, 0], [1.91, 0, 5.66]]}, {"site": "V2", "mean": 4.99, "tensor": [[3.22, 0, 0.48], [0, 6.86, 0], [-0.64, 0, 4.91]]}, {"site": "O1", "mean": -2.94, "tensor": [[-4.14, 0, -3.03], [0, -1.39, 0], [-3.48, 0, -3.27]]}, {"site": "O2", "mean": -3.0, "tensor": [[-1.71, 0, 0.13], [0, -5.82, 0], [0.47, 0, -1.47]]}, {"site": "O3", "mean": -1.47, "tensor": [[-2.24, 0, 0.86], [0, -0.63, 0], [0.67, 0, -1.56]]}, {"site": "O4", "mean": -2.17, "tensor": [[-1.41, 0, -0.55], [0, -1.45, 0], [-0.18, 0, -3.66]]}, {"site": "O5", "mean": -3.07, "tensor": [[-1.18, 0, 0.12], [0, -6.05, 0], [0.36, 0, -1.99]]}, {"site": "O6", "mean": -1.35, "tensor": [[-1.86, 0, -0.7], [0, -0.96, 0], [-0.96, 0, -1.22]]}], "infrared_active_frequencies_cm-1": [77, 83, 101, 108, 137, 153, 200, 222, 254, 257, 280, 283, 312, 322, 369, 429, 453, 486, 498, 644, 703, 828, 915, 991], "permittivity_that_each_adds": [0.36, 0.98, 0.94, 10.1, 1.29, 1.1, 0.82, 0.0, 0.05, 2.72, 1.85, 1.8, 0.41, 0.75, 0.13, 0.12, 0.31, 2.62, 0.01, 0.0, 0.48, 0.2, 0.12, 0.08], "other_optical_frequencies_cm-1": [47, 73, 86, 101, 129, 145, 160, 217, 252, 257, 284, 284, 308, 311, 338, 396, 448, 491, 500, 513, 679, 737, 925, 1015], "highest_polar_longitudinal_frequency_cm-1": 1016}, "structure": {"cell": {"a": 15.271, "b": 3.542, "c": 9.449, "beta": 127.24}, "sites": [["Ag", "4i", 0.1172, 0, 0.7261], ["V", "4i", 0.1461, 0, 0.15], ["V", "4i", 0.3663, 0, 0.5776], ["O", "2a", 0, 0, 0], ["O", "4i", 0.1652, 0, 0.4092], ["O", "4i", 0.1782, 0, 0.0172], ["O", "4i", 0.3187, 0, 0.3584], ["O", "4i", 0.3465, 0, 0.7819], ["O", "4i", 0.5005, 0, 0.3119]], "relaxed_in": "r²SCAN", "starting_structure": "a measured one from the Crystallography Open Database"}, "ground_state": {"method": "r²SCAN", "program": "dft", "energy_above_hull_meV_per_atom": 4, "magnetic_order": "none"}, "notes_on_the_results": {"notes": ["The k-mesh may be coarse for the vibrations. It wasn't refined further, since a small error in their forces would change the static permittivity by under 4%.", "The least direct gap is only 1.00 eV in r²SCAN, whose gaps are usually too narrow, so the electronic permittivity and the figures that follow from it may be too large. In our tests r²SCAN's ε∞ was 7% above measurement in GaAs, but 29% in Cu₂O, whose band edge has d states.", "Of the 27.3 that the ions add to the mean permittivity, 10.1 comes from the vibration at 108 cm⁻¹ (kinetic energy 55% V, 27% O and 18% Ag), 2.72 from that at 257 cm⁻¹ (73% O and 27% V) and 2.62 from that at 486 cm⁻¹ (93% O). The lowest vibration that adds 0.1 or more is at 77 cm⁻¹ (63% Ag, 20% V and 17% O), and adds 0.36. The polar vibrations' mean frequency, weighted by what each adds and taken over inverse squares, is 139 cm⁻¹.", "The lowest optical vibration's kinetic energy is 89% Ag, and the highest one's 75% O and 25% V.", "The structure's symmetry forbids piezoelectricity."]}, "run_times": {"this_property": ["r²SCAN DFPT Γ-point phonons, permittivity and Born charges with their ground state (17 atoms, 120 k-points, further k-points of its own for the field's response): 73 s on 16 vCPUs (AMD EPYC)."]}}